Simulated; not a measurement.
{"formula": "FeRh3Al4", "space_group": "P4/mmm", "property": "magnetic ordering temperature, exchange couplings and magnons", "method": {"name": "r²SCAN linear response, with a classical Monte Carlo", "program": "The DFT code and UppASD 6.0.2"}, "notes": ["The spins are turned slightly, with all the electrons free to relax, and the energy is mapped on E = −Σ J e·e over pairs of unit vectors, so a positive J favours parallel spins.", "The model leaves out anisotropy, which can hold a collinear order against a small gain.", "The Curie–Weiss temperature is much rougher than an ordering temperature, and can have the wrong sign where couplings compete.", "A coupling's neighbours are the number of such pairs that an atom of its first site has, on average.", "The remaining notes are on the crystal's structure and ground state.", "r²SCAN puts the magnetic metals Cr, Fe and Co too low in energy beside many of their compounds, so one that has been made can seem unstable, most of all where that element is among its competing phases.", "r²SCAN can give a metal moments that are too large, or that the real one lacks, and can choose the wrong order."], "caution": "Some of these results are doubtful; see the notes after them.", "values": {"curie_temperature_K": null, "mean_field_temperature_K": null, "curie_weiss_temperature_K": -314, "model_keeps_the_order": false, "magnon_bandwidth_meV": null, "mean_spins_with_what_they_induce_μB": {"Fe": 1.24}, "chief_couplings": [{"pair": "Fe–Fe", "distance_Å": 2.94, "neighbours": 4, "spins": "opposed", "J_meV": -20.2}, {"pair": "Fe–Fe", "distance_Å": 4.16, "neighbours": 2, "spins": "parallel", "J_meV": -13.6}, {"pair": "Fe–Fe", "distance_Å": 4.16, "neighbours": 2, "spins": "parallel", "J_meV": 9.5}, {"pair": "Fe–Fe", "distance_Å": 5.88, "neighbours": 2, "spins": "parallel", "J_meV": 1.3}, {"pair": "Fe–Fe", "distance_Å": 5.88, "neighbours": 2, "spins": "parallel", "J_meV": 0.6}, {"pair": "Fe–Fe", "distance_Å": 6.57, "neighbours": 8, "spins": "opposed", "J_meV": -2.9}, {"pair": "Fe–Fe", "distance_Å": 8.31, "neighbours": 2, "spins": "parallel", "J_meV": -2.3}, {"pair": "Fe–Fe", "distance_Å": 8.31, "neighbours": 2, "spins": "parallel", "J_meV": 1.5}, {"pair": "Fe–Fe", "distance_Å": 12.34, "neighbours": 8, "spins": "opposed", "J_meV": -0.48}]}, "structure": {"cell": {"a": 2.939, "c": 11.983}, "sites": [["Fe", "1a", 0, 0, 0], ["Rh", "1b", 0, 0, 0.5], ["Rh", "2g", 0, 0, 0.2494], ["Al", "2h", 0.5, 0.5, 0.1201], ["Al", "2h", 0.5, 0.5, 0.3733]], "relaxed_in": "r²SCAN", "starting_structure": "a calculated one from the Alexandria database"}, "ground_state": {"method": "r²SCAN", "program": "dft", "energy_above_hull_meV_per_atom": 13, "magnetic_order": "ferrimagnetic", "kind_of_order_is_decided_in_this_method": false}, "notes_on_the_results": {"notes": ["In this calculation it is a metal.", "All of one atom's couplings add up to: Fe +95.2 meV. In such a sum each counts as positive where it favours this order. The model fades them out between 12 and 24 Å, and each sum is of the faded ones, though the chief couplings are given whole. Pairs that the crystal's symmetry relates have different couplings in this order, which no Heisenberg model on a rigid lattice would give. The couplings are therefore averaged, and then add up to: Fe +95.2 meV. In the model, parallel spins lie 104 meV per spin above this order, with the structure held.", "In the model this order is stable against every small turn, so no spiral, canting or other order lies lower. That is for the averaged couplings. With those that were calculated, a small turn lowers this order's energy markedly, so a canted state or another order may lie lower.", "In a classical Monte Carlo (UppASD) it orders at 242 K, against 368 K in mean field. Pairs with the small moments of Fe carry 85% of the couplings. Such moments change their size as they turn, which the model leaves out, so the temperatures are rough. In a ferrimagnet the Curie–Weiss temperature describes only the susceptibility far above the transition, and says little about the transition itself.", "Magnons, by UppASD's linear spin-wave theory without anisotropy: their band is 285 meV wide, and the stiffness D of ħω = Dq² is 1010 meV Å². That is an exchange stiffness A of 2.0 pJ/m. But the long waves depend too much on distant couplings for that to be given as a value. The higher magnons would be broadened by the electrons' spin flips.", "Since the couplings that were calculated leave this order far from stable, neither its ordering temperatures nor its magnons count as values.", "The response is on a k-mesh of 432 points, with a smearing of 0.1 eV.", "A metal's distant couplings converge slowly. In our test on 142 metals of up to 16 atoms, by the force theorem, a k-mesh 1.5 times as fine, with the couplings faded out by 36 Å, changed the mean-field temperature by a median 1%. It changed those stiffnesses and magnon speeds that we would give as values by a median 3%, and one in ten by over 14%, and it reversed the order's stability against small turns in 9 of the metals.", "The remaining notes are on the crystal's structure and ground state.", "The magnetic order is undecided, since the lowest states are too close to rank with confidence."]}, "run_times": {"this_property": ["r²SCAN single point (16 atoms, 100 k-points, spin-polarised, light settings): 18 s on 4 vCPUs (AMD EPYC).", "r²SCAN single point with exchange couplings (16 atoms, 432 k-points, spin-polarised): 7.3 min on 8 vCPUs (Intel Xeon).", "UppASD, classical Heisenberg Monte Carlo temperature scan with the model's ground state and spin waves (2 spins and 536 couplings per cell, supercells of some thousands of spins): 7.7 min on 2 vCPUs (AMD EPYC).", "Together these used 75 vCPU-minutes."]}}